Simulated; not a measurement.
{"formula": "Rb2NaBiBr6", "space_group": "P2_1/c", "property": "refractive index and optical absorption", "method": {"name": "r²SCAN with spin–orbit coupling, by independent particles, with the shift that would give HSE06's gap without the coupling, and without excitons, local fields or phonons", "program": "dft", "known_error": "In our tests it missed 15 measured gaps of compounds of Tl, Pb or Bi by 0.4 eV on average, mostly too low, and eight refractive indices were 4% too high."}, "notes": ["Each transition is smeared by 0.1 eV, which limits how well an onset is placed.", "The remaining notes are on the crystal's structure and ground state.", "Without spin–orbit coupling, the gap in r²SCAN+rVV10 of a compound of Pb, Bi or Po can be far wider than the real one, as it is in PbTe and Bi₂Te₃.", "With spin–orbit coupling a gap in r²SCAN+rVV10 is usually too narrow, so it needn't be nearer the real one than the gap without."], "caution": "The crystal's structure or ground state is in some doubt; see the notes after the results.", "values": {"refractive_index_at_long_wavelengths": 1.95, "electronic_permittivity": 3.82, "refractive_index_at_589_nm": 2.07, "birefringence_at_long_wavelengths": 0.009, "birefringence_at_589_nm": 0.007, "abbe_number": 9.4, "onset_of_direct_absorption_at_1_per_μm_eV": 3.21, "onset_above_band_gap_eV": 0.01, "onset_of_direct_absorption_at_10_per_μm_eV": 3.32, "direct_absorption_at_589_nm_per_μm": 0, "efficiency_of_an_ideal_solar_cell_0.5_μm_thick_by_direct_absorption_percent": 2.7}, "structure": {"cell": {"a": 7.598, "b": 8.121, "c": 13.428, "beta": 123.96}, "sites": [["Rb", "4e", 0.2207, 0.0811, 0.7501], ["Na", "2a", 0, 0, 0], ["Bi", "2d", 0.5, 0, 0.5], ["Br", "4e", 0.145, 0.19, 0.4554], ["Br", "4e", 0.2726, 0.6986, 0.4579], ["Br", "4e", 0.3408, 0.012, 0.251]], "relaxed_in": "r²SCAN+rVV10", "starting_structure": "a calculated one from the Alexandria database"}, "ground_state": {"method": "r²SCAN+rVV10", "program": "dft", "energy_above_hull_meV_per_atom": 7, "magnetic_order": "none"}, "notes_on_the_results": {"notes": ["Every transition is moved up by 0.42 eV, which without the coupling would make the least direct gap 4.25 eV, as in HSE06. The coupling narrows r²SCAN's least direct gap by 1.03 eV, to 2.79 eV, which the shift makes 3.21 eV. It narrows r²SCAN's band gap by 0.89 eV, and the same change turns the 4.09 eV in HSE06 into 3.20 eV.", "The polarisations' onsets lie close together: their spread, from where one reaches 1 per μm to where all do, is 0.01 eV.", "Up to 10 eV, the mean ε₂, smoothed by 0.1 eV, has 5 peaks, of which the lowest in energy and the most prominent are 4.7 at 3.5 eV, 3.7 at 5.3 eV, 3.8 at 6.1 eV and 4.5 at 8.9 eV.", "Without the coupling, by the same functional and shift, absorption would reach 1 per μm at 4.25 eV, which is 0.16 eV above its band gap of 4.09 eV; the index at 589 nm would be 1.99; the Abbe number would be 16.5; a film's efficiency would be 0.0%.", "The remaining notes are on the crystal's structure and ground state.", "Learned potentials relaxed some other structures of this formula and put them higher, and DFT didn't calculate them, so one may still be lower."]}, "run_times": {"this_property": ["r²SCAN single point (20 atoms, 18 k-points): 17 s on 4 vCPUs (Intel Xeon).", "r²SCAN single point (20 atoms, 60 k-points): 19 s on 16 vCPUs (Intel Xeon).", "r²SCAN single point with band energies, 2 runs (20 atoms, 18 k-points): 24 s (bands at 21 k-points) and 34 s (bands at 47 k-points) on 16 vCPUs (Intel Xeon).", "HSE06 single point with band energies (20 atoms, 8 k-points, bands at 6 k-points): 53 s on 16 vCPUs (Intel Xeon).", "r²SCAN+SOC single point with band energies (20 atoms, 18 k-points, with a search for the band edges over many further k-points): 33 s on 16 vCPUs (Intel Xeon).", "r²SCAN+SOC single point with independent-particle optics (20 atoms, 36 k-points, 288-point k-mesh for the optics, 402 bands): 22 min on 16 vCPUs (Intel Xeon).", "r²SCAN single point with independent-particle optics (20 atoms, 36 k-points, 288-point k-mesh for the optics, 201 bands): 95 s on 16 vCPUs (Intel Xeon).", "r²SCAN single point with independent-particle optics (20 atoms, 24 k-points, 12-point k-mesh for the optics, 201 bands, k·p interpolation between the k-points): 2.9 min on 4 vCPUs (Intel Xeon).", "Together these used 7.1 vCPU-hours."]}}